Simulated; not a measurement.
{"formula": "Ag2AlBSe4", "space_group": "I-4", "property": "band gap", "method": {"name": "HSE06, without phonons or spin–orbit coupling, but for the values that name the coupling", "program": "dft", "known_error": "In our tests on 80 compounds of Cu or Ag, HSE06 missed the measured gap by 0.35 eV on average, and was usually too narrow."}, "notes": ["HSE06's band edges were sought on its k-mesh, at points where the ground state's bands lie at or near their edges, and where its own levels pointed to a narrower gap. So a place that symmetry doesn't fix is usually taken from those bands, and is only rough.", "Coordinates of k are in the reciprocal axes of the conventional cell."], "structure": {"cell": {"a": 5.868, "c": 10.149}, "sites": [["Ag", "2a", 0, 0, 0], ["Ag", "2c", 0, 0.5, 0.25], ["Al", "2b", 0, 0, 0.5], ["B", "2d", 0, 0.5, 0.75], ["Se", "8g", 0.1908, 0.2774, 0.635]], "relaxed_in": "r²SCAN", "starting_structure": "a calculated one from the Alexandria database"}, "values": {"band_gap_eV": 2.37, "gap_type": "indirect", "valence_top_at": "near k = (0.57, 0.02, 0)", "conduction_bottom_at": "Γ", "least_direct_gap_eV": 2.41, "least_direct_gap_at": "Γ", "band_gap_with_spin_orbit_eV": 2.35}, "ground_state": {"method": "r²SCAN", "program": "dft", "energy_above_hull_meV_per_atom": 37, "band_gap_eV": 1.8, "magnetic_order": "none"}, "notes_on_the_results": {"notes": ["The gap with spin–orbit coupling is HSE06's, less the 0.02 eV that the coupling takes from the gap in r²SCAN on this structure."]}, "run_times": {"this_property": ["HSE06 single point with band energies (8 atoms, 4×4×4 k-mesh, bands at 1 k-point): 21 s on 16 vCPUs (AMD EPYC).", "r²SCAN+SOC single point with band energies (8 atoms, 4×4×4 k-mesh, with a search for the band edges): 1.9 min on 16 vCPUs (AMD EPYC).", "Together these used 36 vCPU-minutes.", "Of these, the runs added for a study of the band edges with spin–orbit coupling used 30 vCPU-minutes."]}}